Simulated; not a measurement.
{"what": "The passage of one Ru atom through monolayer 1H-MoS₂ with no defect, at 2% biaxial tension.", "series": ["Metals through monolayer 1H-MoS₂ with no defect, at 2% biaxial tension (the metal changes)", "Ru through monolayer 1H-MoS₂ with no defect, under biaxial tension (the strain changes)"], "method": "Plane-wave PAW DFT in our DFT code, with a smooth cutoff about 450 eV, Gaussian smearing of 0.01 eV, a dipole correction and a search for lower electronic states at each minimum and top. Structures, and every value that names no other method, are from r²SCAN+rVV10 on Γ alone, at its own lattice constant. The values of HSE06+rVV10, rev-vdW-DF2, RPBE are single points at those structures, and not their own minima or saddles. HSE06's rVV10 has our DFT code's own fitted damping. RPBE has no dispersion. Each value under energies includes the change that r²SCAN+rVV10 gave on a Γ-centred 3×3 k-mesh. The periodic cell is neutral, with one guest, and the sheet free-standing, with no substrate, metal film or field. Energies are static, with no zero-point or thermal terms, and with collinear spin and no spin–orbit coupling.", "search": "The learned potential PET-MAD-S 1.6 proposed the structures: it dropped the atom on up to ten spots of each face (or of one, where they're alike) and put it at 16 random places in the sheet, all within 2.5 Å of the cell's middle, and relaxed 9 ways through, of which 3 had their minima relaxed in DFT. The minima and tops given here were then relaxed in r²SCAN+rVV10, with every atom free and the cell fixed, the tops by a climbing elastic band. The atom was also dropped on any of the usual sites that those lacked in r²SCAN+rVV10 itself. The path is the lowest over all those hops, which may be joined through copies by symmetry. Hops that looked far lower than the highest weren't climbed. No path was tried on which the atom stays behind in place of one of the sheet's, so a lower route may exist.", "lab_check": "The barriers are unchecked, as we found no measured one for a metal's passage through a known opening. Against related measurements, mostly on supported sheets or bulk crystals, r²SCAN+rVV10 missed two of our marks. Taking a top under the free atom's energy plus 0.3 eV as passable, it gave 4 of 5 reported outcomes (3 of them inferred with DFT's help), but not the only one that was blocked, Au at bilayer silica. For K on graphene it gave a binding 46% (0.46 eV) stronger, and a height just over 7% lower, than those on graphite, against marks of 25% and 7%. It met our marks on 6 bond lengths in graphene's holes (1.2% off on average; 4 are EXAFS fits of N-doped carbon powders) and on adatoms' sites and magnetism (5 of 6 right, but not Co's site).", "known_errors": "The search can miss a lower path or minimum. A second one, with other random starts and twice the effort, moved 5 of 58 random cases' barriers by over 0.1 eV: one down by 0.4 eV (53%), and four up by 8 to 14%. Another learned potential led DFT to a barrier over 0.1 eV lower in 2 of 27 (by 4 to 5%), and to such a deeper minimum in 1 of 28 (by 7% of its binding). Cells about twice as large moved 10 barriers by 0.05 eV on average (1.5% of their mean, but 45% of the smallest), and their binding energies by up to 7%, though the cases that depend most on the k-mesh weren't among them. In 4 cases VASP, on the same structures, differed by up to 0.02 eV in the barrier (at most 8%) and up to 0.13 eV in the binding energy (29% of that one).", "definitions": "A minimum counts if the guest has pulled none of the sheet's atoms from its place, or else only where no other was found. A landing is the lowest such one that an atom dropped from that side relaxed into, which can lie within the sheet, or at which the proposed paths stopped at over 2.1 Å from the middle on that side, if the way from there has the same top. A barrier is the path's top over that landing, so it leaves out the energy to get away again afterwards. The binding energy is the free atom's and the empty sheet's, less that of the deepest minimum that counts, which needn't lie on the path. A height is over the sheet's middle plane, as that lies about the atom. The solid metal is hcp Ru.", "empty_sheet": {"cell": "Mo27S54", "unstrained_lattice_constant_A": 3.172, "faces_are_alike": true, "widest_straight_channel_radius_to_the_nuclei_A": 1.87, "cell_moment_muB": {"r²SCAN+rVV10": 0.0, "HSE06+rVV10": 0.0, "rev-vdW-DF2": 0.0, "RPBE": 0.0}, "highest_filled_and_lowest_empty_level_from_the_upper_vacuum_eV": {"r²SCAN+rVV10": [-6.02, -4.72], "HSE06+rVV10": [-6.33, -4.63]}}, "free_atom_moment_muB": {"r²SCAN+rVV10": 4.0, "HSE06+rVV10": 4.0, "rev-vdW-DF2": 4.0, "RPBE": 4.0}, "outcome": "In r²SCAN+rVV10 the cell's moment is 2 μB at the upper landing and 0 at the top, so the barrier assumes that the spin changes freely on the way.", "energies": {"barrier_from_above_eV": {"r²SCAN+rVV10": 2.25, "HSE06+rVV10": 1.82, "rev-vdW-DF2": 2.02, "RPBE": 2.48}, "binding_energy_eV": {"r²SCAN+rVV10": 2.97, "HSE06+rVV10": 2.62, "rev-vdW-DF2": 3.29, "RPBE": 2.36}, "top_over_the_free_atom_eV": {"r²SCAN+rVV10": -0.72, "HSE06+rVV10": -0.8, "rev-vdW-DF2": -1.27, "RPBE": 0.12}, "deepest_minimum_over_the_solid_metal_eV": {"r²SCAN+rVV10": 3.71}, "top_over_the_solid_metal_eV": {"r²SCAN+rVV10": 5.95}}, "agreement": {"barrier_from_above": "The 4 functionals span 0.66 eV (29% of r²SCAN+rVV10's value), and agree on the sign.", "binding_energy": "The 4 functionals span 0.93 eV (31% of r²SCAN+rVV10's value), and agree on the sign.", "top_over_the_free_atom": "The 4 functionals span 1.39 eV (193% of r²SCAN+rVV10's value), and differ in sign."}, "rates": {"about": "log₁₀ of the passages a second of an atom at the upper landing, by Arrhenius's law with an assumed, and not calculated, attempt frequency of 10¹³ per second. It leaves out getting away on the far side, and the atom's leaving by easier ways.", "at_100_C": {"r²SCAN+rVV10": -17.4, "HSE06+rVV10": -11.6, "rev-vdW-DF2": -14.3, "RPBE": -20.5, "spread_in_decades": 8.9}, "at_400_C": {"r²SCAN+rVV10": -3.8, "HSE06+rVV10": -0.6, "rev-vdW-DF2": -2.1, "RPBE": -5.6, "spread_in_decades": 4.9}}, "landing_from_above": {"height_A": 2.66, "nearest_neighbours_A": {"S": [2.26, 2.26, 2.26], "Mo": [2.66]}, "guest_hirshfeld_moment_muB": 1.33, "guest_bader_charge_e": 0.43, "largest_move_of_a_sheet_atom_A": 0.15, "cell_moment_muB": {"r²SCAN+rVV10": 2.0, "HSE06+rVV10": 2.0, "rev-vdW-DF2": 2.0, "RPBE": 2.0}, "highest_filled_and_lowest_empty_level_from_the_upper_vacuum_eV": {"r²SCAN+rVV10": [-5.27, -4.63], "HSE06+rVV10": [-5.49, -4.36]}}, "top_of_the_path": {"height_A": 0.68, "nearest_neighbours_A": {"S": [2.23, 2.31, 2.34], "Mo": [2.44, 2.66, 2.73]}, "guest_hirshfeld_moment_muB": 0.04, "guest_bader_charge_e": 0.31, "sheet_bonds_opened": ["Mo–S from 2.42 to 4.32 Å", "Mo–S from 2.42 to 3.36 Å"], "sheet_bonds_made": ["Mo–S from 4.04 to 2.57 Å", "Mo–S from 4.04 to 2.62 Å"], "largest_move_of_a_sheet_atom_A": 1.45, "cell_moment_muB": {"r²SCAN+rVV10": 0.0, "HSE06+rVV10": 0.0, "rev-vdW-DF2": 0.0, "RPBE": 0.0}, "highest_filled_and_lowest_empty_level_from_the_upper_vacuum_eV": {"r²SCAN+rVV10": [-5.48, -5.08], "HSE06+rVV10": [-5.9, -4.94]}, "energy_of_bending_the_sheet_alone_eV": 6.15}, "path": {"about": "From above to below, in r²SCAN+rVV10, without the finer mesh. Energies count from the landing from above, and the images' include the smearing's entropy.", "steps": [{"minimum_eV": 0.0, "height_A": 2.66, "nearest_neighbours_A": {"S": [2.26, 2.26, 2.26], "Mo": [2.66]}}, {"hop": "climbed", "top_eV": 0.88, "images_height_A": [2.66, 2.48, 2.08, 1.6, 1.35], "images_eV": [0.0, 0.35, 0.88, 0.63, 0.42], "images_cell_moment_muB": [2.0, 2.0, 2.0, 0.0, 0.0]}, {"minimum_eV": 0.42, "height_A": 1.35, "nearest_neighbours_A": {"Mo": [2.15, 2.83, 2.83], "S": [2.25, 2.25]}}, {"hop": "climbed", "top_eV": 2.18, "images_height_A": [1.35, 1.05, 0.98, 0.64, 0.68, -0.0], "images_eV": [0.42, 1.81, 1.86, 1.31, 2.18, 1.06], "images_cell_moment_muB": [0, 0, 0, 0, 0, 0], "its_dips_relaxed": [{"minimum_eV": 1.3, "height_A": 0.62, "nearest_neighbours_A": {"S": [2.25, 2.32, 2.47, 2.47], "Mo": [2.26, 2.9, 2.9]}}]}, {"minimum_eV": 1.06, "height_A": -0.0, "nearest_neighbours_A": {"S": [2.27, 2.27, 2.46, 2.46], "Mo": [2.28, 2.66, 2.68]}}, {"hop": "a copy of another by symmetry", "top_eV": 2.18, "images_height_A": [0.0, -0.68, -0.64, -0.98, -1.05, -1.35], "images_eV": [1.06, 2.18, 1.31, 1.86, 1.81, 0.42], "images_cell_moment_muB": [0, 0, 0, 0, 0, 0], "its_dips_relaxed": [{"minimum_eV": 1.3, "height_A": -0.62, "nearest_neighbours_A": {"S": [2.25, 2.32, 2.47, 2.47], "Mo": [2.26, 2.9, 2.9]}}]}, {"minimum_eV": 0.42, "height_A": -1.35, "nearest_neighbours_A": {"Mo": [2.15, 2.83, 2.83], "S": [2.25, 2.25]}}, {"hop": "a copy of another by symmetry", "top_eV": 0.88, "images_height_A": [-1.35, -1.6, -2.08, -2.48, -2.66], "images_eV": [0.42, 0.63, 0.88, 0.35, 0.0], "images_cell_moment_muB": [0.0, 0.0, 2.0, 2.0, 2.0]}, {"minimum_eV": 0.0, "height_A": -2.66, "nearest_neighbours_A": {"S": [2.26, 2.26, 2.26], "Mo": [2.66]}}], "higher_paths_tops_eV": [2.43, 2.47]}, "structures": {"about": "Cartesian positions in Å, from r²SCAN+rVV10, of the guest and of 24 of the sheet's atoms about its way.", "cell": [[14.561, 8.407, 0.0], [-14.561, 8.407, 0.0], [0.0, 0.0, 17.0]], "empty": ["Mo 3.24 1.87 0.00", "Mo 0.00 1.87 0.00", "S 1.62 0.93 1.54", "S 1.62 0.93 -1.54", "S 0.00 3.74 1.54", "S 0.00 3.74 -1.54", "Mo -3.24 -3.74 0.00", "S -1.62 -4.67 1.54", "S -1.62 -4.67 -1.54", "Mo 0.00 -3.74 0.00", "Mo -1.62 -0.93 0.00", "S 0.00 -1.87 1.54", "S 0.00 -1.87 -1.54", "Mo 1.62 -0.93 0.00", "S 3.24 -1.87 1.54", "S 3.24 -1.87 -1.54", "Mo -4.85 -0.93 0.00", "S -3.24 -1.87 1.54", "S -3.24 -1.87 -1.54", "S -4.85 0.93 1.54", "S -4.85 0.93 -1.54", "Mo -3.24 1.87 0.00", "S -1.62 0.93 1.54", "S -1.62 0.93 -1.54"], "landing_from_above": ["Ru -1.62 -0.93 2.73", "Mo 3.24 1.87 0.00", "Mo 0.03 1.87 0.01", "S 1.64 0.95 1.55", "S 1.62 0.94 -1.54", "S 0.01 3.75 1.53", "S 0.00 3.73 -1.54", "Mo -3.23 -3.76 0.01", "S -1.62 -4.69 1.55", "S -1.62 -4.67 -1.53", "Mo -0.01 -3.76 0.01", "Mo -1.62 -0.93 0.07", "S 0.10 -1.92 1.64", "S -0.03 -1.85 -1.48", "Mo 1.64 -0.91 0.01", "S 3.26 -1.87 1.53", "S 3.23 -1.87 -1.54", "Mo -4.87 -0.91 0.01", "S -3.33 -1.92 1.63", "S -3.21 -1.85 -1.48", "S -4.87 0.94 1.55", "S -4.86 0.94 -1.54", "Mo -3.26 1.87 0.01", "S -1.62 1.04 1.63", "S -1.62 0.90 -1.48"], "top_of_the_path": ["Ru -0.61 -0.50 0.82", "Mo 3.23 1.82 0.05", "Mo 0.02 2.04 0.07", "S 1.60 0.85 1.62", "S 1.62 0.84 -1.42", "S 0.02 3.90 1.56", "S 0.04 3.81 -1.55", "Mo -3.25 -3.83 0.01", "S -1.63 -4.71 1.58", "S -1.57 -4.65 -1.49", "Mo 0.08 -3.87 0.14", "Mo -2.86 -0.20 -0.06", "S 0.48 -2.15 1.87", "S -0.06 -1.78 -1.02", "Mo 1.88 -1.13 0.14", "S 3.49 -2.00 1.62", "S 3.33 -1.95 -1.55", "Mo -5.16 -1.23 -0.04", "S -3.38 -1.94 1.53", "S -3.39 -1.96 -1.59", "S -4.72 0.82 1.39", "S -4.75 0.84 -1.55", "Mo -3.23 2.28 -0.07", "S -1.72 1.39 1.64", "S -1.61 1.23 -1.54"]}, "run_times": ["relaxation with r²SCAN+rVV10 in our DFT code (3 atoms): 6 s on 8 vCPUs (AMD EPYC).", "starting structures, relaxed by the learned potential PET-MAD-S 1.6 (81 atoms): 57 s on 4 vCPUs (AMD EPYC).", "r²SCAN+rVV10 relaxations in our DFT code, with searches for lower electronic states, 16 runs (81 to 82 atoms): 134 to 574 s each on 16 vCPUs (AMD EPYC, Intel Xeon).", "a search for resting places and paths, by the learned potential PET-MAD-S 1.6 (82 atoms): 1,466 s on 8 vCPUs (Intel Xeon).", "r²SCAN+rVV10 climbing elastic band in our DFT code, with a search for lower electronic states at its top, 9 runs (82 atoms): 640 to 4,347 s each on 16 vCPUs (AMD EPYC).", "single points in our DFT code, with searches for lower electronic states, by r²SCAN+rVV10, rev-vdW-DF2, RPBE, 4 runs (1 to 82 atoms): 30 to 1,118 s each on 16 vCPUs (AMD EPYC).", "HSE06+rVV10 single point in our DFT code, started from r²SCAN+rVV10's, with searches for lower electronic states, 4 runs (1 to 82 atoms): 23 to 46 s each on one H200.", "single points in our DFT code, with searches for lower electronic states, by r²SCAN+rVV10 (81 atoms): 213 s on 16 vCPUs (AMD EPYC).", "r²SCAN+rVV10 relaxation of the solid metal in our DFT code (2 atoms): 10 s on 8 vCPUs (AMD EPYC)."]}